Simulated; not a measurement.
{"formula": "LaY2Ni", "space_group": "Pnma", "property": "electric field gradients and quadrupole couplings", "method": {"name": "r²SCAN", "program": "our DFT code", "known_error": "These runs use our DFT code's usual PAW data, as the ground state did."}, "notes": ["The gradients are for atoms at rest. Vzz is the tensor's principal value of largest size. A coupling is the size of eQVzz/h, for the isotope's tabulated quadrupole moment Q (Stone, IAEA, INDC(NDS)-0833, 2021).", "The gradients are those of the magnetic state, whose order, uneven filling of the orbitals or slight distortion can give a site a gradient or an asymmetry that the structure's symmetry forbids. Where it makes a site's atoms differ, the largest is given. An NQR line leaves out the hyperfine field of that order, which would split it."], "caution": "Some of these results are doubtful; see the notes after them.", "structure": {"cell": {"a": 6.968, "b": 10.008, "c": 6.451}, "sites": [["La", "4c", 0.0486, 0.25, 0.1401], ["Y", "8d", 0.1636, 0.0691, 0.6789], ["Ni", "4c", 0.3784, 0.25, 0.9403]], "relaxed_in": "r²SCAN", "starting_structure": "a calculated one from the Alexandria database"}, "values": {"sites": {"La": {"Vzz_1e21_V_per_m2": 10.2, "asymmetry": 0.14, "Vzz_axis": "at 16° to its shortest bond (to Ni)", "isotope": "139La", "quadrupole_coupling_size_MHz": 50.8, "highest_NQR_line_MHz": 10.9}, "Y": {"Vzz_1e21_V_per_m2": 4.06, "asymmetry": 0.74}, "Ni": {"Vzz_1e21_V_per_m2": 9.07, "asymmetry": 0.51, "isotope": "61Ni", "quadrupole_coupling_size_MHz": 35.5, "highest_NQR_line_MHz": 18.5}}}, "ground_state": {"method": "r²SCAN", "program": "our DFT code", "energy_above_hull_meV_per_atom": null, "magnetic_order": "ferromagnetic"}, "notes_on_the_results": {"notes": ["Among the atoms of La, Vzz lies along 2 different directions.", "The gradient at Ni is less sure than the known error says. In our repeats of gradients over 0.3 × 10²¹ V/m² that passed our other checks, our DFT code's and VASP's sizes differed by over a quarter at 17 of 48 sites of Ni, against 4% of the sites of most other elements.", "At Y and Ni, a coarser mesh of k-points may change the gradient by up to a quarter, or by 0.04 × 10²¹ V/m² where it is small.", "The remaining notes are on the crystal's structure and ground state.", "DFT often gives a metal weak moments that the real one lacks, so this one's may not be real.", "We don't give the energy above the hull, which is in doubt."]}, "run_times": {"this_property": ["Our DFT code, r²SCAN single point with electric field gradients (16 atoms, 420 k-points, spin-polarised): 3.4 min on 16 vCPUs (Intel Xeon).", "Our DFT code, r²SCAN single point with electric field gradients on a coarser k-mesh as a check (16 atoms, 192 k-points, spin-polarised): 3.1 min on 16 vCPUs (Intel Xeon).", "Together these used 1.7 vCPU-hours."]}}